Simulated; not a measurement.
{"formula": "ScMgCo4", "space_group": "F-43m", "property": "surface energy and work function", "of": {"face": "(1 1 0)", "termination": "half a plane of Co, with ScMgCo2 at 1.21 Å beneath it as cut"}, "method": {"name": "r²SCAN on a slab", "program": "dft", "known_error": "In our r²SCAN tests on four faces of Fe and Ni, work functions were 0.25 to 1.0 eV too low, and Fe's mean surface energy matched measurement; other magnets' are untested."}, "notes": ["The slab was started in the crystal's magnetic order, and no other was tried at the face.", "The surface stress is rough: in our test on one face of a metal, it went from 0.8 to 1.9 N/m with the mesh and the thickness.", "The moments are sizes, for each element's outermost atoms, however deep those lie. Each is within a sphere whose radius is about 0.4 of its atom's shortest bond, so a change in that bond at the face changes the value by that alone.", "The cut leaves half of one plane on each side, and a face that ends in a whole plane can have very different values.", "The cut breaks 24.0 Mg–Co (2.84 Å), 18.0 Co–Co (2.43 Å), 18.0 Sc–Co (2.84 Å) and 6.0 Sc–Mg (2.97 Å) bonds per nm², for the two new faces together.", "The slab is bare and stoichiometric. A learned potential (PET-OMat) chose its cut and starting positions, from which r²SCAN relaxed it. A reconstruction may have been missed, and no other thickness was tried.", "The remaining notes are on the crystal's structure and ground state.", "r²SCAN can give a metal moments that are too large, or that the real one lacks, and can choose the wrong order."], "values": {"surface_energy_J_per_m2": 2.07, "work_function_eV": 3.97, "tensile_surface_stress_averaged_over_directions_N_per_m": 1.1, "outer_atoms_move_out_from_slab_middle_A": {"Co": -0.18}, "moment_within_spheres_of_topmost_atoms_μB": {"Co": 1.95, "Sc": 0.41}, "their_moment_within_spheres_in_the_crystal_μB": {"Co": 1.75, "Sc": 0.42}}, "structure": {"cell": {"a": 6.86}, "sites": [["Sc", "4a", 0, 0, 0], ["Mg", "4c", 0.25, 0.25, 0.25], ["Co", "16e", 0.6252, 0.6252, 0.6252]], "relaxed_in": "r²SCAN", "starting_structure": "a calculated one from the Open Quantum Materials Database", "slab": {"atoms": 30, "thickness_A": 12.1, "surface_cell": {"a": 4.85, "b": 6.86, "gamma": 90.0}}}, "ground_state": {"method": "r²SCAN", "program": "dft", "energy_above_hull_meV_per_atom": 0, "magnetic_order": "ferromagnetic"}, "notes_on_the_results": {"notes": ["Another cut of this face gives 2.07 J/m², as the mean of its two sides."]}, "run_times": {"this_property": ["The learned potential PET-OMat, first guess at the structure, which DFT may not use (6 atoms): 12 s on 4 vCPUs (AMD EPYC).", "The learned potential PET-OMat, screening and relaxations of candidate slabs, 3 runs (at most 96 atoms): from 42 s (1 face) to 1.8 min (7 faces) on 16 vCPUs, summing to 3.2 min.", "r²SCAN relaxation in a fixed cell, 6 runs (spin-polarised, cell with vacuum): from 28 s (18 atoms, 64 k-points, 4 steps) to 5.4 min (36 atoms, 40 k-points, 5 steps) on 16 vCPUs, summing to 15 min.", "r²SCAN single point, 8 runs (spin-polarised): from 31 s (18 atoms, 144 k-points, cell with vacuum) to 6.5 min (36 atoms, 84 k-points, cell with vacuum) on 16 vCPUs, summing to 29 min.", "r²SCAN single point, 3 runs (6 atoms, spin-polarised): from 4.0 min (2,448 k-points) to 7.6 min (2,592 k-points) on 4 vCPUs (Intel Xeon), summing to 16 min.", "Together these used 14 vCPU-hours.", "These runs were for 6 cuts of its faces together."]}}